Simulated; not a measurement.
{"formula": "SnNb6S8", "space_group": "P-3", "property": "plasma frequency and Fermi velocity", "method": {"name": "r²SCAN", "program": "The DFT code and BoltzTraP2 26.3.1", "known_error": "In our tests on 28 metals, its plasma frequencies missed the measured ones by 13% in the median and were mostly too high, most of all in the magnets Fe and FeSn, at 1.7 and 2.6 times the measured."}, "notes": ["BoltzTraP2 interpolated the bands from 1058 irreducible k-points. The sums over the Fermi surface are at 300 K, without spin–orbit coupling. The plasma frequency is Drude's, unscreened. All electrons are taken to have one mean free path λ, which isn't calculated. Correlations that make electrons heavier are left out."], "caution": "Some of these results are doubtful; see the notes after them.", "structure": {"cell": {"a": 9.639, "c": 3.384}, "sites": [["Sn", "1a", 0, 0, 0], ["Nb", "6g", 0.1103, 0.4866, 0.249], ["S", "2d", "1/3", "2/3", 0.7494], ["S", "6g", 0.0562, 0.7146, 0.2509]], "relaxed_in": "r²SCAN", "starting_structure": "a calculated one from the Materials Project"}, "values": {"plasma_frequency_eV": 2.05, "rms_fermi_velocity_1e5_m_per_s": 4.44, "resistivity_times_mean_free_path_1e-16_ohm_m2": 55.0, "lowest_plasma_frequency_eV": 0.55, "highest_plasma_frequency_eV": 3.46, "resistivity_times_mean_free_path_along_best_axis_1e-16_ohm_m2": 19.5, "resistivity_times_mean_free_path_along_worst_axis_1e-16_ohm_m2": 599}, "ground_state": {"method": "r²SCAN", "program": "dft", "energy_above_hull_meV_per_atom": 50, "magnetic_order": "none"}, "notes_on_the_results": {"notes": ["The plasma frequency is 0.55 eV in the ab plane and 3.46 along c, with a root mean square of 2.05. On their own k-mesh, these sums have 0.15 states per eV and atom at the Fermi level.", "The resistivity times λ is 599 × 10⁻¹⁶ Ω m² in the ab plane and 19.5 along c, with a harmonic mean of 55.0.", "Its free electrons move almost only along one direction. Such a metal often opens a gap by a Peierls distortion, which needs a larger cell or less symmetry than the relaxation allows."]}, "run_times": {"this_property": ["r²SCAN single point with band energies, 7 runs (15 atoms, 192 k-points): from 10 s (bands at 64 k-points) to 37 s (bands at 1,058 k-points) on 16 vCPUs (AMD EPYC), summing to 2.4 min.", "BoltzTraP2, band interpolation and Boltzmann transport, 4 runs (15 atoms, 6 bands): from 3 s (64 irreducible k-points) to 9 s (1,058 irreducible k-points) on 4 vCPUs (AMD EPYC), summing to 21 s.", "Together these used 40 vCPU-minutes."]}}